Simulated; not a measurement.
{"formula": "Ca2AlGeP", "space_group": "P2_1/m", "property": "lattice thermal conductivity", "of": {"temperature_K": 600}, "method": {"name": "the phonons' Boltzmann equation with three-phonon, four-phonon and isotope scattering, and wave-like tunnelling between branches, on forces from r²SCAN", "program": "The DFT code, phono3py 4.13 and FourPhonon 1.3, with our own scripts for the force constants", "known_error": "In our test of r²SCAN near 300 K on 7 crystals with such strongly damped phonons, it was typically a factor of 1.4 from the measured value, and mostly too low."}, "notes": ["The crystal is taken as perfectly ordered, and any mixing of its elements on one kind of site, as in a solid solution, would usually lower the conductivity, and greatly if their masses differ widely.", "The conductivity is a mean over directions, for the perfect lattice as it is at 0 K, whether or not that survives to this temperature.", "The force constants were fitted to the forces in 142 randomly displaced supercells, without the long-range forces of Born charges, for which the crystal's gap in r²SCAN is too narrow.", "The strongest bonds set the cubic forces' share, which says little of a loosely held atom.", "The carriers' medians are weighted by the heat that each mode carries, and that of the free path needn't be the product of the other two. These medians follow whichever modes still carry the heat, so more scattering can raise them.", "Branches are counted from the lowest at each wavevector.", "The phonons' mesh has 945 wavevectors, and a listed mode's share of the heat is that of all its equivalent wavevectors together. The modes nearest Γ also stand for the longer waves that the mesh misses, so their shares, and those of the lowest frequencies, depend on the mesh. The four-phonon rates are sampled at random, so the lifetime and share of a mode that is scattered mostly that way can be far off.", "Tunnelling between branches is in the conductivity, and is left out of the shares of the heat and of the medians.", "An element's sites are numbered in the order in which the structure lists them.", "Wavevectors q are in the reciprocal axes of the conventional cell."], "caution": "Some of these results are doubtful; see the notes after them.", "structure": {"cell": {"a": 6.63, "b": 4.219, "c": 8.521, "beta": 94.52}, "sites": [["Ca", "2e", 0.1444, 0.25, 0.3533], ["Ca", "2e", 0.2387, 0.25, 0.915], ["Al", "2e", 0.5215, 0.25, 0.636], ["Ge", "2e", 0.699, 0.25, 0.3742], ["P", "2e", 0.7692, 0.25, 0.8594]], "relaxed_in": "r²SCAN", "starting_structure": "a calculated one from the Alexandria database"}, "values": {"conductivity_W_per_m_K": 1.1, "conductivity_by_axis_W_per_m_K": {"a": 0.84, "b": 1.4, "c": 0.9}, "isotopically_pure_conductivity_W_per_m_K": 1.1, "conductivity_in_100_nm_grains_W_per_m_K": 0.93, "conductivity_by_axis_within_one_100_nm_grain_W_per_m_K": {"a": 0.75, "b": 1.3, "c": 0.78}, "frequency_below_which_heat_is_carried_in_100_nm_grains_cm-1": {"50%": 72, "90%": 201}, "percent_of_heat_by_the_lowest_three_branches_in_100_nm_grains": 54, "lattice_thermal_diffusivity_mm2_per_s": 0.62, "isochoric_heat_capacity_MJ_per_m3_K": 1.71, "heat_carriers": {"median_free_path_nm": 5.4, "median_speed_km_per_s": 2.8, "median_lifetime_ps": 1.7, "percent_of_heat_capacity_that_carries_half_the_heat": 0.94}, "frequency_below_which_heat_is_carried_cm-1": {"50%": 51, "90%": 183}, "percent_of_heat_by_frequency_cm-1": {"0 to 50": 49, "50 to 100": 18, "100 to 150": 19, "150 to 200": 6, "200 to 250": 3, "250 to 300": 2, "over 300": 4}, "percent_of_heat_by_branch": {"1": 20, "2": 25, "3": 16, "4": 3, "5": 4, "6": 5, "7 to 30": 27}, "modes_that_carry_the_most_heat": [{"branch": 3, "at": "q = (0, 1/15, 0)", "equivalent_wavevectors": 2, "frequency_cm-1": 32, "speed_km_per_s": 6.1, "lifetime_ps": 16, "percent_of_heat": 4.9}, {"branch": 3, "at": "q = (0, 0, 1/7)", "equivalent_wavevectors": 2, "frequency_cm-1": 33, "speed_km_per_s": 5.8, "lifetime_ps": 11, "percent_of_heat": 3.4}, {"branch": 2, "at": "q = (1/9, 0, 0)", "equivalent_wavevectors": 2, "frequency_cm-1": 19, "speed_km_per_s": 3.3, "lifetime_ps": 34, "percent_of_heat": 3.3}, {"branch": 2, "at": "q = (0, 1/15, 1/7)", "equivalent_wavevectors": 4, "frequency_cm-1": 28, "speed_km_per_s": 3.5, "lifetime_ps": 13, "percent_of_heat": 2.4}, {"branch": 2, "at": "q = (0, 1/15, 0)", "equivalent_wavevectors": 2, "frequency_cm-1": 19, "speed_km_per_s": 3.6, "lifetime_ps": 20, "percent_of_heat": 2.1}, {"branch": 2, "at": "q = (1/9, 1/15, −1/7)", "equivalent_wavevectors": 4, "frequency_cm-1": 34, "speed_km_per_s": 3.6, "lifetime_ps": 11, "percent_of_heat": 1.9}, {"branch": 2, "at": "q = (0, 0, 1/7)", "equivalent_wavevectors": 2, "frequency_cm-1": 19, "speed_km_per_s": 3.7, "lifetime_ps": 15, "percent_of_heat": 1.8}, {"branch": 1, "at": "q = (1/9, 0, 0)", "equivalent_wavevectors": 2, "frequency_cm-1": 17, "speed_km_per_s": 4.2, "lifetime_ps": 10, "percent_of_heat": 1.6}], "heat_capacity_weighted_anharmonic_linewidth_percent_of_frequency": 7.8, "that_linewidth_without_four_phonon_scattering_percent": 4.9, "cubic_forces_at_classical_thermal_displacements_percent_of_harmonic": 28, "four_phonon_percent_of_heat_carrying_phonons_scattering": 25, "tunnelling_percent_of_conductivity": 25}, "ground_state": {"method": "r²SCAN", "program": "dft", "energy_above_hull_meV_per_atom": 36, "magnetic_order": "none"}, "notes_on_the_results": {"notes": ["The conductivity would be 40% higher without four-phonon scattering, and unchanged in the relaxation-time approximation.", "Our own correction for the longest sound waves, which phono3py's mesh samples poorly, gives 10% of the conductivity.", "The grains' walls are taken to scatter every phonon. The conductivity in grains includes 0.27 W/(m K) of tunnelling, which was calculated again with the walls' scattering added to the modes' widths. The values by axis within one grain include tunnelling.", "Tunnelling isn't calculated again for the mean values without four-phonon scattering and with one isotope of each element, but is held at 0.27 W/(m K).", "By the fitted force constants, the lowest optical mode at Γ is 68 cm⁻¹, with 73% of its kinetic energy on Ca (64% on Ca2), 12% on P and 10% on Ge; and the lowest mode of the waves that double the cell, at q = (1/2, 0, 1/2), is 39 cm⁻¹, with 41% of its kinetic energy on Ca (37% on Ca2), 24% on Ge, 20% on P and 15% on Al. Under 40 cm⁻¹ the fit can be off by tens of cm⁻¹, and can hide a weak instability. A mode can be low because its atoms are heavy, so these shares needn't show which atom is held most loosely.", "At 600 K its phonons are strongly damped. Heat then also shifts their frequencies, which is left out, and can change the value by a third or more.", "A separate calculation of its harmonic spectrum, by frozen waves, found no imaginary mode at its own wavevectors.", "The remaining notes are on the crystal's structure and ground state.", "In r²SCAN, a gap as narrow as this crystal's is often half the real one, or less."]}, "run_times": {"this_property": ["Drawing of randomly displaced supercells: 2 s on 4 vCPUs (AMD EPYC).", "r²SCAN single point, 146 runs: from 11 s (30 atoms, 24 k-points) to 51 s (50 atoms, 48 k-points) on 16 vCPUs (AMD EPYC), summing to 54 min.", "phono3py and FourPhonon, phonon Boltzmann transport with three-phonon scattering and randomly sampled four-phonon processes, after a fit of force constants to given forces (10 atoms, 945 three-phonon q-points): 5.8 min on 16 vCPUs (AMD EPYC).", "Together these used 16 vCPU-hours."]}}